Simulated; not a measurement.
{"formula": "C4H6ClN3O4", "space_group": "P2_1/c", "property": "relaxed structure and formation energy", "method": {"name": "r²SCAN+rVV10", "program": "dft", "known_error": "On molecular and organic crystals with hydrogen in our tests, none with a Hubbard U, it put 14 formation energies 0.1 eV per atom below their measured enthalpies, and made volumes 5% too small, on average. Its competing phases and elements may have used any of our builds. Put on one zero, their energies agreed within 0.13 meV per atom in nine of ten, but about one magnetic run in fifty ended in another state."}, "notes": ["The hull is built from a list of measured and predicted phases of these elements, in the same method. Most of those were relaxed by a learned potential and then loosely by DFT, which in a few left the potential's cell as it was.", "The formation energy leaves out zero-point energy, which matters with so much hydrogen, and in our tests those of compounds rich in N–H bonds lay 0.06 to 0.19 eV per atom below their measured enthalpies.", "The cohesive energy is relative to free atoms, and not to free molecules.", "An organic compound can lie far above the hull and still keep, since its bonds change only over high barriers.", "The groups are judged by their atoms' distances, and leave out bonds to metals.", "A label such as C1 counts that element's sites, in the structure's order.", "The formation energy is relative to graphite, H₂ molecules, O₂ molecules, N₂ molecules and Cl₂ molecules.", "Our list of phases has no other structure of this formula, so none was compared.", "In a crystal of molecules, the gap in r²SCAN+rVV10 was typically 35 to 45% narrower than by G₀W₀ in our tests."], "values": {"formation_energy_eV_per_atom": -0.178, "energy_above_hull_meV_per_atom": 604, "cohesive_energy_eV_per_atom": 4.17, "band_gap_eV": 3.23, "gap_is_direct": false, "least_direct_gap_eV": 3.37, "density_g_per_cm3": 1.87, "volume_Å3_per_atom": 9.63, "magnetic_order": "none", "covalent_groups_of_non_metals_per_formula_unit": {"C4H6N3": 1, "ClO4": 1}, "dimensions_of_bonding": 0, "is_polar": false, "nearest_neighbours_Å": {"H–N": 1.02, "C–H": 1.08, "C–N": 1.32, "O–Cl": 1.44}, "neighbours": {"C1": "1 H at 1.08 Å and 2 C at 1.37 and 1.40 Å (C–C–C 117°)", "C2 and C3": "1 H at 1.08 Å, 1 N at 1.32 to 1.35 Å and 1 C at 1.37 to 1.40 Å (N–C–C 120 to 123°)", "C4": "3 N (1 at 1.32, 1 at 1.35 and 1 at 1.36 Å)", "H1 and H5": "1 N at 1.02 to 1.03 Å, facing 1 O at 1.80 to 1.90 Å (N–H···O 167 to 169°)", "H2, H3 and H4": "1 C at 1.08 Å", "H6": "1 N at 1.03 Å, facing 1 N at 1.92 Å (N–H···N 173°)", "O1, O2, O3 and O4": "1 Cl at 1.44 to 1.46 Å", "N1": "1 H at 1.03 Å and 2 C at 1.35 and 1.36 Å (C–N–C 121°)", "N2": "2 C at 1.32 and 1.35 Å (118° apart)", "N3": "2 H at 1.02 and 1.03 Å (120° apart) and 1 C at 1.32 Å", "Cl": "4 O (1 at 1.44, 2 at 1.45 and 1 at 1.46 Å)"}, "lowest_mixture_of_other_formulas": [{"formula": "C3H3O3N3", "space_group": "C2/c", "share_of_atoms": 0.444, "formation_energy_eV_per_atom": -0.711, "structure_is_from": "the Materials Project"}, {"formula": "NH4Cl", "space_group": "P-43m", "share_of_atoms": 0.333, "formation_energy_eV_per_atom": -0.706, "structure_is_from": "the Materials Project"}, {"formula": "CO2", "space_group": "Pa-3", "share_of_atoms": 0.167, "formation_energy_eV_per_atom": -1.384, "structure_is_from": "the Materials Project"}, {"formula": "C", "share_of_atoms": 0.056}], "energy_above_that_mixture_meV_per_atom": 604}, "measured": ["Measured at 298 K: a = 5.383 Å, b = 9.172 Å, c = 15.777 Å and β = 105.90° (Ye et al., Zeitschrift für Kristallographie - New Crystal Structures 217, 501, 2002; COD 8100762). The relaxed volume is 7.4% smaller. In the measured cell, the relaxed fractional coordinates put every atom but H within 0.23 Å of its measured place, and every H within 0.34 Å. A measured place of H is often rough, above all where it was found with X-rays, which hardly see H and put it too near the atom that it is bonded to.", "Measured: volume 10.40 Å³/atom (298 K, diffraction)."], "structure": {"cell": {"a": 5.293, "b": 8.834, "c": 15.558, "beta": 107.55}, "sites": [["C", "4e", 0.0535, 0.1591, 0.1033], ["C", "4e", 0.1212, 0.1708, 0.0254], ["C", "4e", 0.151, 0.7466, 0.889], ["C", "4e", 0.2021, 0.6393, 0.0274], ["H", "4e", 0.0439, 0.2257, 0.4023], ["H", "4e", 0.1518, 0.0809, 0.1561], ["H", "4e", 0.2157, 0.7513, 0.8292], ["H", "4e", 0.2742, 0.1048, 0.0103], ["H", "4e", 0.2797, 0.5354, 0.1503], ["H", "4e", 0.4692, 0.0233, 0.5802], ["O", "4e", 0.1925, 0.2656, 0.8126], ["O", "4e", 0.1872, 0.0168, 0.7554], ["O", "4e", 0.4363, 0.673, 0.7265], ["O", "4e", 0.4654, 0.0764, 0.9018], ["N", "4e", 0.0075, 0.7303, 0.0388], ["N", "4e", 0.2745, 0.6479, 0.9516], ["N", "4e", 0.317, 0.5394, 0.09], ["Cl", "4e", 0.3537, 0.1326, 0.8106]], "relaxed_in": "r²SCAN+rVV10", "before_relaxation": {"source": "a measured one from the Crystallography Open Database", "space_group": "P2_1/c", "cell": {"a": 5.383, "b": 9.172, "c": 15.777, "beta": 105.9}, "sites": [["C", "4e", 0.0501, 0.1735, 0.1025], ["C", "4e", 0.1136, 0.1779, 0.0257], ["C", "4e", 0.1481, 0.7338, 0.889], ["C", "4e", 0.2027, 0.6402, 0.027], ["H", "4e", 0.022, 0.233, 0.409], ["H", "4e", 0.1303, 0.112, 0.1453], ["H", "4e", 0.2143, 0.735, 0.8363], ["H", "4e", 0.2371, 0.125, 0.0121], ["H", "4e", 0.2895, 0.553, 0.1415], ["H", "4e", 0.4501, 0.001, 0.5811], ["O", "4e", 0.1936, 0.2413, 0.8144], ["O", "4e", 0.2069, 0.0066, 0.7601], ["O", "4e", 0.4404, 0.6623, 0.7243], ["O", "4e", 0.4653, 0.0688, 0.9014], ["N", "4e", 0.0142, 0.7297, 0.0385], ["N", "4e", 0.2712, 0.6427, 0.951], ["N", "4e", 0.3165, 0.548, 0.0895], ["Cl", "4e", 0.3591, 0.1184, 0.8126]]}}, "notes_on_the_results": {"notes": ["DFT reaches this structure both by itself and after a learned potential has taken the relaxation's first steps. No distortion of lower symmetry was looked for, except any that an order of spins or orbitals brings, so the crystal may be unstable against one.", "Its volume ends 7% smaller than in the measured structure from which it began. The calculation leaves out thermal and zero-point expansion.", "The strongest bonds, judged by their lengths, form separate C₄H₆N₃ and ClO₄ groups, and the shortest contact between those is H–O at 1.80 Å. Between atoms other than H it is O–N at 2.82 Å.", "No moments survive from a start with parallel spins.", "The band gap is indirect, from the zone-boundary point k = (0.5, 0.5, 0) to the zone-boundary point k = (0, 0.5, 0.5). The least direct gap lies at a point near k = (0.32, 0.44, 0.09). Here k is in the reciprocal axes of the conventional cell."]}, "run_times": {"relaxation_and_ground_state": ["The learned potential PET-MAD, first guess at the structure, which DFT may not use (72 atoms): 30 s on 4 vCPUs (AMD EPYC).", "r²SCAN+rVV10 single point, 2 runs (72 atoms, 16 k-points, spin-polarised): 16 to 30 s each on 16 vCPUs (Intel Xeon).", "r²SCAN+rVV10 relaxation, 3 runs (72 atoms): from 37 s (12 k-points, 12 steps) to 52 s (16 k-points, 13 steps) on 16 vCPUs (Intel Xeon), summing to 2.1 min.", "r²SCAN+rVV10 single point with band energies, 4 runs (72 atoms, 16 k-points): from 20 s (bands at 15 k-points) to 40 s (bands at 44 k-points) on 16 vCPUs (Intel Xeon), summing to 2.0 min.", "Together these used 80 vCPU-minutes."]}}